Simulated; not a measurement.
{"material": "amorphous P₀.₉Sc₀.₁O₂.₄ on 4H-SiC", "family": "amorphous insulators on GaN and silicon carbide", "design": {"channel": "4H-SiC", "host": "P", "guest": "Sc", "share": 0.1, "nitrogen": 0}, "what": "one periodic stack of amorphous P₀.₉Sc₀.₁O₂.₄ and 4H-SiC(0001), with two interfaces", "formula": "Sc3C120H24O84P27Si120", "method": "Quenched from the melt with the learned potential PET-MAD, and partly relaxed in r²SCAN with the channel's inner planes held. The barriers use this stack's line-up, HSE06 edges for the channel, and dielectric-dependent PBE0 edges for the vibrating glass. The channel is two mirrored halves, whose backs are capped with hydrogen and face each other across a gap.", "check_against_measurements": {"summary": "Barriers for holes were compared with 18 photoemission values from three groups, mostly of simple oxides on GaN. A change of insulator within one group's values was 0.63 eV off, against 1.03 eV for predicting no change, but among the metal oxides alone it was hardly better than predicting no change. Barriers for electrons failed the same check (1.6 eV off, no better than no change), and oxynitrides, the interface's own dipole and the other properties are unchecked.", "properties": {"barrier for holes": {"bar": "missed, with an error in a change of 0.63 eV, where 0.5 was allowed and predicting no change gives 1.03", "least_change_taken_as_resolved": "0.65 eV"}}, "failed": {"barrier for electrons": "an error in a change of 1.63 eV, against a bar of 0.50 and 1.60 for predicting no change"}}, "known_limit": "Against 12 measured cases on GaN and SiC, ten of this method's conduction edges were within about 0.8 eV, as often high as low. MgO's was about 3 eV too low, and that of an oxide of Al and Ti 1.5 eV too high. So a change in the barrier for electrons between insulators was no better than predicting none.", "caveats": ["By our own rule, a cell is partly crystallised if its cations' strongest Bragg peak is over half a perfect crystal's. Glassy ones have 0.15 to 0.4 of it, and some lie between.", "The hybrid's gaps of these glasses can miss those of real films by about 2 eV either way. Silica's is 9.9 eV against a measured 8.9 (Afanas'ev and Stesmans, 2000), and MgO's barriers on GaN are 2.3 eV for holes and 0.1 for electrons, against a measured 1.2 and 2.8 (Supardan and colleagues, 2019)."], "quench_ps": 13.8, "partly_crystallised": false, "strongest_bragg_peak_of_the_cations": 0.432, "barriers_ev": {"electrons": 4.802, "holes": 1.178}, "r2scan_gap_at_one_k_point_ev": 0.78, "largest_force_left_ev_angstrom": 0.05, "structure_from_learned_potential": {"lattice_angstrom": [[9.228, 5.328, 0.0], [-9.228, 5.328, 0.0], [0.0, 0.0, 46.857]], "sites_fractional": [["Si", 0.9966, 0.5022, 0.5825], ["Si", 0.1734, 0.8445, 0.5847], ["Si", 0.9993, 0.0048, 0.5862], ["Si", 0.1632, 0.3386, 0.5836], ["Si", 0.3303, 0.6651, 0.5828], ["Si", 0.3352, 0.1689, 0.5822], ["Si", 0.4932, 0.5045, 0.5842], ["Si", 0.665, 0.8481, 0.59], ["Si", 0.5176, 0.0031, 0.5877], ["Si", 0.6713, 0.3448, 0.5835], ["Si", 0.8317, 0.6712, 0.5827], ["Si", 0.8163, 0.1555, 0.588], ["C", 0.1654, 0.6719, 0.5724], ["C", 0.3384, 0.0036, 0.5707], ["C", 0.1658, 0.17, 0.5727], ["C", 0.329, 0.5003, 0.5694], ["C", 0.4944, 0.8291, 0.5719], ["C", 0.5008, 0.3398, 0.5723], ["C", 0.6637, 0.6704, 0.5727], ["C", 0.8382, 0.0016, 0.5724], ["C", 0.6662, 0.1775, 0.5718], ["C", 0.834, 0.5066, 0.5693], ["C", 0.0026, 0.8396, 0.5731], ["C", 0.9952, 0.3334, 0.5717], ["Si", 0.167, 0.6682, 0.531], ["Si", 0.3348, 0.0, 0.531], ["Si", 0.1653, 0.1666, 0.5312], ["Si", 0.3328, 0.5003, 0.53], ["Si", 0.4997, 0.8329, 0.5316], ["Si", 0.5006, 0.3346, 0.5309], ["Si", 0.6655, 0.6677, 0.5318], ["Si", 0.8339, 0.0, 0.5319], ["Si", 0.6666, 0.1683, 0.5315], ["Si", 0.833, 0.5004, 0.5299], ["Si", 0.0006, 0.8351, 0.5313], ["Si", 0.9987, 0.3328, 0.5314], ["C", 0.1667, 0.5, 0.5178], ["C", 0.3333, 0.8333, 0.5178], ["C", 0.1667, 1.0, 0.5178], ["C", 0.3333, 0.3333, 0.5178], ["C", 0.5, 0.6667, 0.5178], ["C", 0.5, 0.1667, 0.5178], ["C", 0.6667, 0.5, 0.5178], ["C", 0.8333, 0.8333, 0.5178], ["C", 0.6667, 1.0, 0.5178], ["C", 0.8333, 0.3333, 0.5178], ["C", 0.0, 0.6667, 0.5178], ["C", 0.0, 0.1667, 0.5178], ["Si", 0.1667, 0.5, 0.4774], ["Si", 0.3333, 0.8333, 0.4774], ["Si", 0.1667, 1.0, 0.4774], ["Si", 0.3333, 0.3333, 0.4774], ["Si", 0.5, 0.6667, 0.4774], ["Si", 0.5, 0.1667, 0.4774], ["Si", 0.6667, 0.5, 0.4774], ["Si", 0.8333, 0.8333, 0.4774], ["Si", 0.6667, 1.0, 0.4774], ["Si", 0.8333, 0.3333, 0.4774], ["Si", 0.0, 0.6667, 0.4774], ["Si", 0.0, 0.1667, 0.4774], ["C", 0.1667, 0.6667, 0.4639], ["C", 0.3333, 0.0, 0.4639], ["C", 0.1667, 0.1667, 0.4639], ["C", 0.3333, 0.5, 0.4639], ["C", 0.5, 0.8333, 0.4639], ["C", 0.5, 0.3333, 0.4639], ["C", 0.6667, 0.6667, 0.4639], ["C", 0.8333, 0.0, 0.4639], ["C", 0.6667, 0.1667, 0.4639], ["C", 0.8333, 0.5, 0.4639], ["C", 0.0, 0.8333, 0.4639], ["C", 0.0, 0.3333, 0.4639], ["Si", 0.1667, 0.6667, 0.4236], ["Si", 0.3333, 0.0, 0.4236], ["Si", 0.1667, 0.1667, 0.4236], ["Si", 0.3333, 0.5, 0.4236], ["Si", 0.5, 0.8333, 0.4236], ["Si", 0.5, 0.3333, 0.4236], ["Si", 0.6667, 0.6667, 0.4236], ["Si", 0.8333, 0.0, 0.4236], ["Si", 0.6667, 0.1667, 0.4236], ["Si", 0.8333, 0.5, 0.4236], ["Si", 0.0, 0.8333, 0.4236], ["Si", 0.0, 0.3333, 0.4236], ["C", 1.0, 0.5, 0.4103], ["C", 0.1667, 0.8333, 0.4103], ["C", 0.0, 0.0, 0.4103], ["C", 0.1667, 0.3333, 0.4103], ["C", 0.3333, 0.6667, 0.4103], ["C", 0.3333, 0.1667, 0.4103], ["C", 0.5, 0.5, 0.4103], ["C", 0.6667, 0.8333, 0.4103], ["C", 0.5, 1.0, 0.4103], ["C", 0.6667, 0.3333, 0.4103], ["C", 0.8333, 0.6667, 0.4103], ["C", 0.8333, 0.1667, 0.4103], ["Si", 1.0, 0.5, 0.3699], ["Si", 0.1667, 0.8333, 0.3699], ["Si", 0.0, 0.0, 0.3699], ["Si", 0.1667, 0.3333, 0.3699], ["Si", 0.3333, 0.6667, 0.3699], ["Si", 0.3333, 0.1667, 0.3699], ["Si", 0.5, 0.5, 0.3699], ["Si", 0.6667, 0.8333, 0.3699], ["Si", 0.5, 1.0, 0.3699], ["Si", 0.6667, 0.3333, 0.3699], ["Si", 0.8333, 0.6667, 0.3699], ["Si", 0.8333, 0.1667, 0.3699], ["C", 0.1667, 0.6667, 0.3564], ["C", 0.3333, 0.0, 0.3564], ["C", 0.1667, 0.1667, 0.3564], ["C", 0.3333, 0.5, 0.3564], ["C", 0.5, 0.8333, 0.3564], ["C", 0.5, 0.3333, 0.3564], ["C", 0.6667, 0.6667, 0.3564], ["C", 0.8333, 0.0, 0.3564], ["C", 0.6667, 0.1667, 0.3564], ["C", 0.8333, 0.5, 0.3564], ["C", 0.0, 0.8333, 0.3564], ["C", 0.0, 0.3333, 0.3564], ["H", 0.1667, 0.6667, 0.3336], ["H", 0.3333, 0.0, 0.3336], ["H", 0.1667, 0.1667, 0.3336], ["H", 0.3333, 0.5, 0.3336], ["H", 0.5, 0.8333, 0.3336], ["H", 0.5, 0.3333, 0.3336], ["H", 0.6667, 0.6667, 0.3336], ["H", 0.8333, 0.0, 0.3336], ["H", 0.6667, 0.1667, 0.3336], ["H", 0.8333, 0.5, 0.3336], ["H", 0.0, 0.8333, 0.3336], ["H", 0.0, 0.3333, 0.3336], ["Si", 0.993, 0.4977, 0.0008], ["Si", 0.1681, 0.8346, 0.0016], ["Si", 0.9939, 0.9992, 0.0009], ["Si", 0.1648, 0.3317, 0.9999], ["Si", 0.3316, 0.6643, 0.9997], ["Si", 0.3288, 0.1607, 0.0021], ["Si", 0.5, 0.4978, 0.9969], ["Si", 0.6689, 0.8345, 0.0008], ["Si", 0.4946, 0.0, 0.0004], ["Si", 0.673, 0.3372, 0.0], ["Si", 0.8377, 0.6647, 0.0011], ["Si", 0.8303, 0.1591, 0.0004], ["C", 0.1646, 0.6647, 0.0128], ["C", 0.3323, 0.9982, 0.0157], ["C", 0.1638, 0.165, 0.0135], ["C", 0.3349, 0.4987, 0.0123], ["C", 0.499, 0.8334, 0.0123], ["C", 0.4999, 0.332, 0.0114], ["C", 0.6661, 0.6639, 0.0117], ["C", 0.8311, 0.9977, 0.0157], ["C", 0.6652, 0.1658, 0.0122], ["C", 0.8315, 0.4994, 0.0158], ["C", 0.0006, 0.8347, 0.0132], ["C", 0.9969, 0.3308, 0.0126], ["Si", 0.1664, 0.6663, 0.0537], ["Si", 0.3333, 0.9996, 0.055], ["Si", 0.1658, 0.1663, 0.054], ["Si", 0.3341, 0.4998, 0.0533], ["Si", 0.4998, 0.8336, 0.0535], ["Si", 0.5004, 0.334, 0.0532], ["Si", 0.666, 0.6656, 0.0532], ["Si", 0.833, 0.9997, 0.0548], ["Si", 0.6665, 0.1667, 0.0535], ["Si", 0.8329, 0.4998, 0.0548], ["Si", 0.0, 0.8337, 0.054], ["Si", 0.9994, 0.3327, 0.0535], ["C", 0.1667, 0.5, 0.0671], ["C", 0.3333, 0.8333, 0.0671], ["C", 0.1667, 1.0, 0.0671], ["C", 0.3333, 0.3333, 0.0671], ["C", 0.5, 0.6667, 0.0671], ["C", 0.5, 0.1667, 0.0671], ["C", 0.6667, 0.5, 0.0671], ["C", 0.8333, 0.8333, 0.0671], ["C", 0.6667, 1.0, 0.0671], ["C", 0.8333, 0.3333, 0.0671], ["C", 0.0, 0.6667, 0.0671], ["C", 0.0, 0.1667, 0.0671], ["Si", 0.1667, 0.5, 0.1075], ["Si", 0.3333, 0.8333, 0.1075], ["Si", 0.1667, 1.0, 0.1075], ["Si", 0.3333, 0.3333, 0.1075], ["Si", 0.5, 0.6667, 0.1075], ["Si", 0.5, 0.1667, 0.1075], ["Si", 0.6667, 0.5, 0.1075], ["Si", 0.8333, 0.8333, 0.1075], ["Si", 0.6667, 1.0, 0.1075], ["Si", 0.8333, 0.3333, 0.1075], ["Si", 0.0, 0.6667, 0.1075], ["Si", 0.0, 0.1667, 0.1075], ["C", 0.1667, 0.6667, 0.1209], ["C", 0.3333, 0.0, 0.1209], ["C", 0.1667, 0.1667, 0.1209], ["C", 0.3333, 0.5, 0.1209], ["C", 0.5, 0.8333, 0.1209], ["C", 0.5, 0.3333, 0.1209], ["C", 0.6667, 0.6667, 0.1209], ["C", 0.8333, 0.0, 0.1209], ["C", 0.6667, 0.1667, 0.1209], ["C", 0.8333, 0.5, 0.1209], ["C", 0.0, 0.8333, 0.1209], ["C", 0.0, 0.3333, 0.1209], ["Si", 0.1667, 0.6667, 0.1612], ["Si", 0.3333, 0.0, 0.1612], ["Si", 0.1667, 0.1667, 0.1612], ["Si", 0.3333, 0.5, 0.1612], ["Si", 0.5, 0.8333, 0.1612], ["Si", 0.5, 0.3333, 0.1612], ["Si", 0.6667, 0.6667, 0.1612], ["Si", 0.8333, 0.0, 0.1612], ["Si", 0.6667, 0.1667, 0.1612], ["Si", 0.8333, 0.5, 0.1612], ["Si", 0.0, 0.8333, 0.1612], ["Si", 0.0, 0.3333, 0.1612], ["C", 1.0, 0.5, 0.1745], ["C", 0.1667, 0.8333, 0.1745], ["C", 0.0, 0.0, 0.1745], ["C", 0.1667, 0.3333, 0.1745], ["C", 0.3333, 0.6667, 0.1745], ["C", 0.3333, 0.1667, 0.1745], ["C", 0.5, 0.5, 0.1745], ["C", 0.6667, 0.8333, 0.1745], ["C", 0.5, 1.0, 0.1745], ["C", 0.6667, 0.3333, 0.1745], ["C", 0.8333, 0.6667, 0.1745], ["C", 0.8333, 0.1667, 0.1745], ["Si", 1.0, 0.5, 0.2149], ["Si", 0.1667, 0.8333, 0.2149], ["Si", 0.0, 0.0, 0.2149], ["Si", 0.1667, 0.3333, 0.2149], ["Si", 0.3333, 0.6667, 0.2149], ["Si", 0.3333, 0.1667, 0.2149], ["Si", 0.5, 0.5, 0.2149], ["Si", 0.6667, 0.8333, 0.2149], ["Si", 0.5, 1.0, 0.2149], ["Si", 0.6667, 0.3333, 0.2149], ["Si", 0.8333, 0.6667, 0.2149], ["Si", 0.8333, 0.1667, 0.2149], ["C", 0.1667, 0.6667, 0.2284], ["C", 0.3333, 0.0, 0.2284], ["C", 0.1667, 0.1667, 0.2284], ["C", 0.3333, 0.5, 0.2284], ["C", 0.5, 0.8333, 0.2284], ["C", 0.5, 0.3333, 0.2284], ["C", 0.6667, 0.6667, 0.2284], ["C", 0.8333, 0.0, 0.2284], ["C", 0.6667, 0.1667, 0.2284], ["C", 0.8333, 0.5, 0.2284], ["C", 0.0, 0.8333, 0.2284], ["C", 0.0, 0.3333, 0.2284], ["H", 0.1667, 0.6667, 0.2512], ["H", 0.3333, 0.0, 0.2512], ["H", 0.1667, 0.1667, 0.2512], ["H", 0.3333, 0.5, 0.2512], ["H", 0.5, 0.8333, 0.2512], ["H", 0.5, 0.3333, 0.2512], ["H", 0.6667, 0.6667, 0.2512], ["H", 0.8333, 0.0, 0.2512], ["H", 0.6667, 0.1667, 0.2512], ["H", 0.8333, 0.5, 0.2512], ["H", 0.0, 0.8333, 0.2512], ["H", 0.0, 0.3333, 0.2512], ["P", 0.4754, 0.423, 0.7669], ["O", 0.9942, 0.0097, 0.6237], ["O", 0.8197, 0.426, 0.7691], ["O", 0.1929, 0.8831, 0.6217], ["O", 0.9653, 0.4972, 0.9669], ["P", 0.8445, 0.5216, 0.6304], ["P", 0.2096, 0.3216, 0.8488], ["O", 0.8627, 0.6538, 0.9666], ["O", 0.6689, 0.7841, 0.6226], ["O", 0.4961, 0.1273, 0.7093], ["O", 0.7084, 0.5255, 0.9299], ["O", 0.011, 0.3994, 0.799], ["Sc", 0.3083, 0.1699, 0.8965], ["O", 0.0892, 0.3566, 0.8517], ["O", 0.5141, 0.7725, 0.7307], ["O", 0.6305, 0.5923, 0.8564], ["Sc", 0.6641, 0.2764, 0.741], ["O", 0.371, 0.8756, 0.684], ["O", 0.5592, 0.7757, 0.6708], ["O", 0.4677, 0.3721, 0.7981], ["O", 0.0059, 0.2367, 0.7084], ["O", 0.2767, 0.8874, 0.7822], ["O", 0.7046, 0.3839, 0.6196], ["O", 0.1694, 0.3275, 0.9658], ["O", 0.3538, 0.4607, 0.8588], ["P", 0.3329, 0.0253, 0.6314], ["O", 0.3103, 0.5106, 0.6637], ["O", 0.1284, 0.0805, 0.7835], ["O", 0.4677, 0.2923, 0.9283], ["O", 0.9441, 0.3521, 0.6649], ["O", 0.8306, 0.8457, 0.6642], ["P", 0.3223, 0.9992, 0.9527], ["P", 0.507, 0.477, 0.8707], ["P", 0.9446, 0.9976, 0.6552], ["O", 0.3043, 0.5323, 0.7285], ["P", 0.9991, 0.0382, 0.7622], ["O", 0.075, 0.0409, 0.675], ["P", 0.1403, 0.3282, 0.9322], ["O", 0.2674, 0.4906, 0.9249], ["O", 0.3306, 0.1182, 0.8074], ["P", 0.06, 0.5036, 0.8492], ["O", 0.4605, 0.0112, 0.6215], ["P", 0.4136, 0.6452, 0.7485], ["O", 0.8687, 0.9058, 0.7695], ["O", 0.3126, 0.1265, 0.9675], ["P", 0.8252, 0.9909, 0.9508], ["O", 0.4395, 0.76, 0.9164], ["O", 0.2214, 0.2922, 0.8155], ["P", 0.9421, 0.4726, 0.6852], ["P", 0.4191, 0.0378, 0.7949], ["P", 0.654, 0.7329, 0.6549], ["O", 0.4633, 0.0049, 0.9651], ["P", 0.2831, 0.2227, 0.7939], ["O", 0.8247, 0.985, 0.9202], ["P", 0.2353, 0.749, 0.7642], ["O", 0.5733, 0.414, 0.7458], ["O", 0.5032, 0.1287, 0.7696], ["O", 0.2772, 0.2411, 0.7046], ["O", 0.3066, 0.2976, 0.7627], ["O", 0.1806, 0.3644, 0.6193], ["P", 0.1649, 0.0909, 0.7056], ["O", 0.9968, 0.3041, 0.926], ["P", 0.0586, 0.6303, 0.9044], ["O", 0.0954, 0.5844, 0.6889], ["P", 0.5428, 0.4525, 0.931], ["O", 0.8464, 0.6572, 0.6184], ["P", 0.8261, 0.2037, 0.652], ["O", 0.3343, 0.6622, 0.9653], ["O", 0.9981, 0.1833, 0.7609], ["O", 0.8171, 0.1219, 0.9661], ["O", 0.489, 0.5764, 0.7673], ["O", 0.2537, 0.7725, 0.7331], ["O", 0.7063, 0.3665, 0.9651], ["O", 0.479, 0.0043, 0.8196], ["O", 0.1921, 0.8599, 0.9664], ["O", 0.9791, 0.5194, 0.6179], ["O", 0.9649, 0.9974, 0.9662], ["O", 0.0243, 0.4143, 0.746], ["O", 0.186, 0.1883, 0.864], ["O", 0.4467, 0.4891, 0.619], ["O", 0.1723, 0.663, 0.9297], ["O", 0.0773, 0.638, 0.7734], ["O", 0.5055, 0.5222, 0.9054], ["O", 0.1846, 0.6228, 0.8349], ["O", 0.3514, 0.0724, 0.6625], ["P", 0.9471, 0.2507, 0.7356], ["O", 0.5038, 0.4984, 0.961], ["O", 0.6927, 0.8535, 0.966], ["P", 0.8343, 0.5106, 0.9495], ["O", 0.3304, 0.1565, 0.6179], ["O", 0.0558, 0.759, 0.8955], ["O", 0.8746, 0.2304, 0.6203], ["O", 0.6394, 0.5904, 0.6592], ["O", 0.8822, 0.0961, 0.6615], ["P", 0.3752, 0.0109, 0.6933], ["P", 0.9729, 0.4601, 0.7749], ["O", 0.2213, 0.9773, 0.706], ["O", 0.4726, 0.3205, 0.8728], ["O", 0.0953, 0.5383, 0.8848], ["P", 0.317, 0.5007, 0.6325], ["O", 0.6786, 0.1553, 0.6606], ["O", 0.9096, 0.5157, 0.9204], ["O", 0.7845, 0.1808, 0.7394], ["O", 0.904, 0.4473, 0.8476], ["O", 0.3382, 0.6856, 0.7739], ["O", 0.6655, 0.0015, 0.6062], ["O", 0.1946, 0.2332, 0.9198], ["P", 0.3139, 0.6521, 0.9316], ["O", 0.8293, 0.4122, 0.7076], ["Sc", 0.3524, 0.6821, 0.6954], ["O", 0.3239, 0.6391, 0.6183], ["O", 0.3142, 0.0056, 0.9215], ["O", 0.8651, 0.5364, 0.6624], ["O", 0.0523, 0.0219, 0.7302]]}, "structure_after_r2scan": {"lattice_angstrom": [[9.228, 5.328, 0.0], [-9.228, 5.328, 0.0], [0.0, 0.0, 46.857]], "sites_fractional": [["Si", 0.9965, 0.4988, 0.5827], ["Si", 0.173, 0.8407, 0.5844], ["Si", 0.9996, 0.0003, 0.586], ["Si", 0.1629, 0.3357, 0.5834], ["Si", 0.3301, 0.6622, 0.5829], ["Si", 0.3344, 0.166, 0.5824], ["Si", 0.493, 0.5016, 0.5842], ["Si", 0.6654, 0.8448, 0.5901], ["Si", 0.5188, 0.0003, 0.5875], ["Si", 0.6709, 0.3414, 0.5835], ["Si", 0.832, 0.6674, 0.5832], ["Si", 0.8166, 0.1516, 0.5878], ["C", 0.1652, 0.6687, 0.5723], ["C", 0.3378, 0.0014, 0.5706], ["C", 0.1658, 0.1674, 0.5727], ["C", 0.3291, 0.498, 0.5692], ["C", 0.4937, 0.8257, 0.5717], ["C", 0.5002, 0.3369, 0.5723], ["C", 0.6644, 0.6676, 0.5729], ["C", 0.8394, 0.9987, 0.5722], ["C", 0.6668, 0.1753, 0.5716], ["C", 0.834, 0.5038, 0.5693], ["C", 0.0021, 0.8357, 0.5728], ["C", 0.9955, 0.3311, 0.5716], ["Si", 0.167, 0.6677, 0.5311], ["Si", 0.3346, 0.9997, 0.5311], ["Si", 0.1651, 0.1661, 0.5313], ["Si", 0.3329, 0.5001, 0.5301], ["Si", 0.4995, 0.8323, 0.5317], ["Si", 0.5006, 0.334, 0.5311], ["Si", 0.6657, 0.667, 0.5321], ["Si", 0.8341, 0.9995, 0.5321], ["Si", 0.6666, 0.1678, 0.5316], ["Si", 0.833, 0.4999, 0.5301], ["Si", 0.0003, 0.8344, 0.5314], ["Si", 0.9989, 0.3325, 0.5315], ["C", 0.1667, 0.5, 0.5178], ["C", 0.3333, 0.8333, 0.5178], ["C", 0.1667, 1.0, 0.5178], ["C", 0.3333, 0.3333, 0.5178], ["C", 0.5, 0.6667, 0.5178], ["C", 0.5, 0.1667, 0.5178], ["C", 0.6667, 0.5, 0.5178], ["C", 0.8333, 0.8333, 0.5178], ["C", 0.6667, 1.0, 0.5178], ["C", 0.8333, 0.3333, 0.5178], ["C", 0.0, 0.6667, 0.5178], ["C", 0.0, 0.1667, 0.5178], ["Si", 0.1667, 0.5, 0.4774], ["Si", 0.3333, 0.8333, 0.4774], ["Si", 0.1667, 1.0, 0.4774], ["Si", 0.3333, 0.3333, 0.4774], ["Si", 0.5, 0.6667, 0.4774], ["Si", 0.5, 0.1667, 0.4774], ["Si", 0.6667, 0.5, 0.4774], ["Si", 0.8333, 0.8333, 0.4774], ["Si", 0.6667, 1.0, 0.4774], ["Si", 0.8333, 0.3333, 0.4774], ["Si", 0.0, 0.6667, 0.4774], ["Si", 0.0, 0.1667, 0.4774], ["C", 0.1667, 0.6667, 0.4639], ["C", 0.3333, 0.0, 0.4639], ["C", 0.1667, 0.1667, 0.4639], ["C", 0.3333, 0.5, 0.4639], ["C", 0.5, 0.8333, 0.4639], ["C", 0.5, 0.3333, 0.4639], ["C", 0.6667, 0.6667, 0.4639], ["C", 0.8333, 0.0, 0.4639], ["C", 0.6667, 0.1667, 0.4639], ["C", 0.8333, 0.5, 0.4639], ["C", 0.0, 0.8333, 0.4639], ["C", 0.0, 0.3333, 0.4639], ["Si", 0.1667, 0.6667, 0.4236], ["Si", 0.3333, 0.0, 0.4236], ["Si", 0.1667, 0.1667, 0.4236], ["Si", 0.3333, 0.5, 0.4236], ["Si", 0.5, 0.8333, 0.4236], ["Si", 0.5, 0.3333, 0.4236], ["Si", 0.6667, 0.6667, 0.4236], ["Si", 0.8333, 0.0, 0.4236], ["Si", 0.6667, 0.1667, 0.4236], ["Si", 0.8333, 0.5, 0.4236], ["Si", 0.0, 0.8333, 0.4236], ["Si", 0.0, 0.3333, 0.4236], ["C", 1.0, 0.5, 0.4103], ["C", 0.1667, 0.8333, 0.4103], ["C", 0.0, 0.0, 0.4103], ["C", 0.1667, 0.3333, 0.4103], ["C", 0.3333, 0.6667, 0.4103], ["C", 0.3333, 0.1667, 0.4103], ["C", 0.5, 0.5, 0.4103], ["C", 0.6667, 0.8333, 0.4103], ["C", 0.5, 1.0, 0.4103], ["C", 0.6667, 0.3333, 0.4103], ["C", 0.8333, 0.6667, 0.4103], ["C", 0.8333, 0.1667, 0.4103], ["Si", 1.0, 0.5, 0.3699], ["Si", 0.1667, 0.8333, 0.3699], ["Si", 0.0, 0.0, 0.3699], ["Si", 0.1667, 0.3333, 0.3699], ["Si", 0.3333, 0.6667, 0.3699], ["Si", 0.3333, 0.1667, 0.3699], ["Si", 0.5, 0.5, 0.3699], ["Si", 0.6667, 0.8333, 0.3699], ["Si", 0.5, 1.0, 0.3699], ["Si", 0.6667, 0.3333, 0.3699], ["Si", 0.8333, 0.6667, 0.3699], ["Si", 0.8333, 0.1667, 0.3699], ["C", 0.1667, 0.6667, 0.3564], ["C", 0.3333, 0.0, 0.3564], ["C", 0.1667, 0.1667, 0.3564], ["C", 0.3333, 0.5, 0.3564], ["C", 0.5, 0.8333, 0.3564], ["C", 0.5, 0.3333, 0.3564], ["C", 0.6667, 0.6667, 0.3564], ["C", 0.8333, 0.0, 0.3564], ["C", 0.6667, 0.1667, 0.3564], ["C", 0.8333, 0.5, 0.3564], ["C", 0.0, 0.8333, 0.3564], ["C", 0.0, 0.3333, 0.3564], ["H", 0.1667, 0.6667, 0.3336], ["H", 0.3333, 0.0, 0.3336], ["H", 0.1667, 0.1667, 0.3336], ["H", 0.3333, 0.5, 0.3336], ["H", 0.5, 0.8333, 0.3336], ["H", 0.5, 0.3333, 0.3336], ["H", 0.6667, 0.6667, 0.3336], ["H", 0.8333, 0.0, 0.3336], ["H", 0.6667, 0.1667, 0.3336], ["H", 0.8333, 0.5, 0.3336], ["H", 0.0, 0.8333, 0.3336], ["H", 0.0, 0.3333, 0.3336], ["Si", 0.9956, 0.4992, 0.0007], ["Si", 0.1683, 0.8329, 0.0018], ["Si", 0.9955, 0.9997, 0.0008], ["Si", 0.1678, 0.3322, 0.9997], ["Si", 0.3313, 0.6635, 0.9997], ["Si", 0.3286, 0.1598, 0.0017], ["Si", 0.5015, 0.4983, 0.9966], ["Si", 0.6702, 0.8342, 0.0003], ["Si", 0.4957, 0.9999, 0.0004], ["Si", 0.675, 0.3372, 0.9996], ["Si", 0.838, 0.6646, 0.0006], ["Si", 0.8309, 0.159, 0.0001], ["C", 0.1659, 0.6645, 0.0134], ["C", 0.3329, 0.998, 0.0158], ["C", 0.165, 0.1652, 0.0136], ["C", 0.3365, 0.4993, 0.0123], ["C", 0.4998, 0.8328, 0.012], ["C", 0.5008, 0.3314, 0.0109], ["C", 0.6671, 0.6639, 0.0117], ["C", 0.8319, 0.9977, 0.0156], ["C", 0.6663, 0.1658, 0.0122], ["C", 0.8328, 0.4996, 0.0156], ["C", 0.001, 0.8344, 0.0131], ["C", 0.9988, 0.3311, 0.0121], ["Si", 0.1664, 0.6661, 0.0538], ["Si", 0.3333, 0.9995, 0.0548], ["Si", 0.1659, 0.1662, 0.0538], ["Si", 0.3345, 0.4999, 0.0531], ["Si", 0.5, 0.8334, 0.0532], ["Si", 0.5004, 0.3336, 0.0529], ["Si", 0.6663, 0.6656, 0.053], ["Si", 0.8331, 0.9997, 0.0545], ["Si", 0.6666, 0.1666, 0.0533], ["Si", 0.833, 0.4998, 0.0545], ["Si", 1.0, 0.8336, 0.0538], ["Si", 0.9996, 0.3327, 0.0532], ["C", 0.1667, 0.5, 0.0671], ["C", 0.3333, 0.8333, 0.0671], ["C", 0.1667, 1.0, 0.0671], ["C", 0.3333, 0.3333, 0.0671], ["C", 0.5, 0.6667, 0.0671], ["C", 0.5, 0.1667, 0.0671], ["C", 0.6667, 0.5, 0.0671], ["C", 0.8333, 0.8333, 0.0671], ["C", 0.6667, 1.0, 0.0671], ["C", 0.8333, 0.3333, 0.0671], ["C", 0.0, 0.6667, 0.0671], ["C", 0.0, 0.1667, 0.0671], ["Si", 0.1667, 0.5, 0.1075], ["Si", 0.3333, 0.8333, 0.1075], ["Si", 0.1667, 1.0, 0.1075], ["Si", 0.3333, 0.3333, 0.1075], ["Si", 0.5, 0.6667, 0.1075], ["Si", 0.5, 0.1667, 0.1075], ["Si", 0.6667, 0.5, 0.1075], ["Si", 0.8333, 0.8333, 0.1075], ["Si", 0.6667, 1.0, 0.1075], ["Si", 0.8333, 0.3333, 0.1075], ["Si", 0.0, 0.6667, 0.1075], ["Si", 0.0, 0.1667, 0.1075], ["C", 0.1667, 0.6667, 0.1209], ["C", 0.3333, 0.0, 0.1209], ["C", 0.1667, 0.1667, 0.1209], ["C", 0.3333, 0.5, 0.1209], ["C", 0.5, 0.8333, 0.1209], ["C", 0.5, 0.3333, 0.1209], ["C", 0.6667, 0.6667, 0.1209], ["C", 0.8333, 0.0, 0.1209], ["C", 0.6667, 0.1667, 0.1209], ["C", 0.8333, 0.5, 0.1209], ["C", 0.0, 0.8333, 0.1209], ["C", 0.0, 0.3333, 0.1209], ["Si", 0.1667, 0.6667, 0.1612], ["Si", 0.3333, 0.0, 0.1612], ["Si", 0.1667, 0.1667, 0.1612], ["Si", 0.3333, 0.5, 0.1612], ["Si", 0.5, 0.8333, 0.1612], ["Si", 0.5, 0.3333, 0.1612], ["Si", 0.6667, 0.6667, 0.1612], ["Si", 0.8333, 0.0, 0.1612], ["Si", 0.6667, 0.1667, 0.1612], ["Si", 0.8333, 0.5, 0.1612], ["Si", 0.0, 0.8333, 0.1612], ["Si", 0.0, 0.3333, 0.1612], ["C", 1.0, 0.5, 0.1745], ["C", 0.1667, 0.8333, 0.1745], ["C", 0.0, 0.0, 0.1745], ["C", 0.1667, 0.3333, 0.1745], ["C", 0.3333, 0.6667, 0.1745], ["C", 0.3333, 0.1667, 0.1745], ["C", 0.5, 0.5, 0.1745], ["C", 0.6667, 0.8333, 0.1745], ["C", 0.5, 1.0, 0.1745], ["C", 0.6667, 0.3333, 0.1745], ["C", 0.8333, 0.6667, 0.1745], ["C", 0.8333, 0.1667, 0.1745], ["Si", 1.0, 0.5, 0.2149], ["Si", 0.1667, 0.8333, 0.2149], ["Si", 0.0, 0.0, 0.2149], ["Si", 0.1667, 0.3333, 0.2149], ["Si", 0.3333, 0.6667, 0.2149], ["Si", 0.3333, 0.1667, 0.2149], ["Si", 0.5, 0.5, 0.2149], ["Si", 0.6667, 0.8333, 0.2149], ["Si", 0.5, 1.0, 0.2149], ["Si", 0.6667, 0.3333, 0.2149], ["Si", 0.8333, 0.6667, 0.2149], ["Si", 0.8333, 0.1667, 0.2149], ["C", 0.1667, 0.6667, 0.2284], ["C", 0.3333, 0.0, 0.2284], ["C", 0.1667, 0.1667, 0.2284], ["C", 0.3333, 0.5, 0.2284], ["C", 0.5, 0.8333, 0.2284], ["C", 0.5, 0.3333, 0.2284], ["C", 0.6667, 0.6667, 0.2284], ["C", 0.8333, 0.0, 0.2284], ["C", 0.6667, 0.1667, 0.2284], ["C", 0.8333, 0.5, 0.2284], ["C", 0.0, 0.8333, 0.2284], ["C", 0.0, 0.3333, 0.2284], ["H", 0.1667, 0.6667, 0.2512], ["H", 0.3333, 0.0, 0.2512], ["H", 0.1667, 0.1667, 0.2512], ["H", 0.3333, 0.5, 0.2512], ["H", 0.5, 0.8333, 0.2512], ["H", 0.5, 0.3333, 0.2512], ["H", 0.6667, 0.6667, 0.2512], ["H", 0.8333, 0.0, 0.2512], ["H", 0.6667, 0.1667, 0.2512], ["H", 0.8333, 0.5, 0.2512], ["H", 0.0, 0.8333, 0.2512], ["H", 0.0, 0.3333, 0.2512], ["P", 0.4725, 0.386, 0.7682], ["O", 0.9967, 0.9957, 0.6233], ["O", 0.8198, 0.3917, 0.7686], ["O", 0.1941, 0.8763, 0.6211], ["O", 0.9729, 0.5066, 0.9667], ["P", 0.8435, 0.514, 0.6308], ["P", 0.2098, 0.2918, 0.8485], ["O", 0.8599, 0.6526, 0.9661], ["O", 0.6695, 0.7802, 0.6228], ["O", 0.4996, 0.1096, 0.708], ["O", 0.7104, 0.5195, 0.9291], ["O", 0.0183, 0.3692, 0.7973], ["Sc", 0.313, 0.1634, 0.8981], ["O", 0.0903, 0.3269, 0.852], ["O", 0.5218, 0.7402, 0.7323], ["O", 0.6333, 0.5737, 0.8554], ["Sc", 0.6605, 0.2465, 0.7405], ["O", 0.3731, 0.8584, 0.6827], ["O", 0.5617, 0.7639, 0.6716], ["O", 0.4652, 0.3349, 0.7992], ["O", 0.9907, 0.1856, 0.7084], ["O", 0.2712, 0.8524, 0.7803], ["O", 0.7037, 0.3785, 0.6194], ["O", 0.1844, 0.3281, 0.9658], ["O", 0.3559, 0.4333, 0.8571], ["P", 0.3326, 0.0186, 0.6311], ["O", 0.3096, 0.5043, 0.6635], ["O", 0.1227, 0.0432, 0.7836], ["O", 0.4683, 0.2885, 0.9303], ["O", 0.9469, 0.3392, 0.6656], ["O", 0.8307, 0.8342, 0.664], ["P", 0.3205, 0.9932, 0.9531], ["P", 0.5105, 0.459, 0.8699], ["P", 0.9486, 0.9842, 0.655], ["O", 0.3068, 0.5045, 0.7279], ["P", 0.9931, 0.9965, 0.7622], ["O", 0.0767, 0.0187, 0.6747], ["P", 0.1471, 0.3301, 0.9325], ["O", 0.2732, 0.4917, 0.9245], ["O", 0.327, 0.078, 0.807], ["P", 0.0561, 0.4731, 0.8482], ["O", 0.4622, 0.009, 0.621], ["P", 0.415, 0.6107, 0.7489], ["O", 0.8681, 0.8577, 0.7683], ["O", 0.3047, 0.1178, 0.9674], ["P", 0.8281, 0.9915, 0.9506], ["O", 0.4522, 0.7616, 0.9189], ["O", 0.2161, 0.2533, 0.8156], ["P", 0.937, 0.4559, 0.686], ["P", 0.4157, 0.0019, 0.7926], ["P", 0.6557, 0.7235, 0.6548], ["O", 0.4638, 0.0045, 0.9653], ["P", 0.277, 0.1818, 0.7942], ["O", 0.8312, 0.9873, 0.92], ["P", 0.2364, 0.7149, 0.7628], ["O", 0.5729, 0.385, 0.7468], ["O", 0.4914, 0.0961, 0.7671], ["O", 0.2744, 0.2179, 0.7051], ["O", 0.3054, 0.2583, 0.7632], ["O", 0.1803, 0.3608, 0.6191], ["P", 0.1643, 0.0671, 0.706], ["O", 0.0024, 0.3073, 0.9287], ["P", 0.0602, 0.6191, 0.9016], ["O", 0.088, 0.5703, 0.6903], ["P", 0.5452, 0.4492, 0.9309], ["O", 0.8499, 0.652, 0.6188], ["P", 0.831, 0.1925, 0.6519], ["O", 0.3216, 0.6554, 0.9654], ["O", 0.9804, 0.1356, 0.7612], ["O", 0.8147, 0.1194, 0.9659], ["O", 0.48, 0.5368, 0.7688], ["O", 0.2649, 0.7453, 0.7319], ["O", 0.7141, 0.3655, 0.9649], ["O", 0.4867, 0.9661, 0.8148], ["O", 0.1924, 0.8527, 0.9665], ["O", 0.9779, 0.5119, 0.6181], ["O", 0.9686, 0.0007, 0.9661], ["O", 0.0167, 0.3708, 0.7443], ["O", 0.1914, 0.1616, 0.8643], ["O", 0.4458, 0.4855, 0.6188], ["O", 0.1803, 0.6662, 0.9264], ["O", 0.0763, 0.602, 0.7699], ["O", 0.5056, 0.5109, 0.9045], ["O", 0.1824, 0.5905, 0.8341], ["O", 0.3505, 0.0575, 0.6624], ["P", 0.9344, 0.2051, 0.7355], ["O", 0.5107, 0.5031, 0.9606], ["O", 0.6967, 0.8523, 0.9656], ["P", 0.8387, 0.5115, 0.949], ["O", 0.3287, 0.1502, 0.6182], ["O", 0.0564, 0.7433, 0.8901], ["O", 0.8783, 0.225, 0.6201], ["O", 0.6397, 0.5799, 0.6579], ["O", 0.8923, 0.088, 0.6597], ["P", 0.3772, 0.9929, 0.6925], ["P", 0.9731, 0.4242, 0.7734], ["O", 0.2244, 0.956, 0.7057], ["O", 0.4812, 0.3053, 0.8741], ["O", 0.0881, 0.5149, 0.8842], ["P", 0.3162, 0.4965, 0.6323], ["O", 0.6825, 0.1395, 0.6603], ["O", 0.9144, 0.5174, 0.9202], ["O", 0.7729, 0.1425, 0.7389], ["O", 0.9002, 0.4113, 0.8459], ["O", 0.3362, 0.6521, 0.7736], ["O", 0.6664, 0.998, 0.6057], ["O", 0.1969, 0.2351, 0.9187], ["P", 0.3182, 0.6525, 0.9315], ["O", 0.8205, 0.3866, 0.7074], ["Sc", 0.3601, 0.6692, 0.6968], ["O", 0.3231, 0.6349, 0.6183], ["O", 0.3125, 0.9962, 0.9218], ["O", 0.8605, 0.5204, 0.6628], ["O", 0.0522, 0.9902, 0.7302]]}, "definitions": "The barrier for holes is the channel's valence edge less the insulator's, and that for electrons is the insulator's conduction edge less the channel's. By our own rule, the glass's valence edge passes over one filled level for every 20 anions, which in oxides usually puts it 0.2 to 0.7 eV under the highest, and with nitrogen can put it further. Its conduction edge passes over up to as many empty levels that are spread over fewer than ten atoms.", "run_times": ["r²SCAN and HSE06 on the channel's crystal (8 atoms): 8 s on 16 vCPUs (Intel Xeon).", "melt, quench and vibrations of the glass with PET-MAD, 6 runs (109 atoms): 1,900 to 3,343 s each on 4 vCPUs (AMD EPYC).", "r²SCAN relaxation of the glass in the DFT code, 5 runs (109 atoms): 352 to 1,828 s each on 16 vCPUs (AMD EPYC, Intel Xeon).", "levels of the glass in the DFT code, once with HSE06 and twice with dielectric-dependent PBE0, 5 runs (109 atoms): 217 to 313 s each on 16 vCPUs (AMD EPYC).", "r²SCAN relaxation of the glass in the DFT code, with no result: 1,020 s on 16 vCPUs (AMD EPYC).", "melt and quench of the insulator on the channel with PET-MAD, 10 runs (282 atoms): 973 to 2,030 s each on 16 vCPUs (AMD EPYC, Intel Xeon).", "r²SCAN relaxation of the stack in the DFT code, 10 runs (378 atoms): 335 to 942 s each on 16 vCPUs (AMD EPYC, Intel Xeon)."]}